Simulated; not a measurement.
{"formula": "Au4Zn3", "space_group": "R-3", "property": "orbital make-up of the electronic states", "method": {"name": "r²SCAN, with Löwdin's projections of the states", "program": "our DFT code", "known_error": "In our tests on 61 crystals, our DFT code and VASP agreed within 0.05 eV on a centre and 1 point on a share nine times in ten, but another choice of orbitals often changes a share by 10 to 60% of itself, and typically moves a centre by 0.1 eV, or by 0.3 for an early metal's d and 0.7 for a metal's p."}, "notes": ["Our DFT code projects the states on free atoms' orbitals, made orthogonal by Löwdin's method, and our own script averages over energy, so counts and shares are approximate.", "A shell's centre is the mean energy of the middle 80% of its filled states, over all its element's atoms, and its marks are the means around their 10% and 90% points. Its count includes its share of the bonds, so a formally empty shell has one too.", "In our tests against measurement (in arXiv:1505.05245 and arXiv:2007.11150), r²SCAN put the d states of Zn and Cd 1.6 to 3.2 eV too high.", "Energies are from the Fermi level, and states are counted down to −12 eV, or −17 for Zn 3d. A shell may have gaps between its marks, so its centre is a mean and needn't be a level. Weight in a distant band can pull a mark far out, and the centre too.", "Densities of states are of both spins, and are converged to about 5%, except beside narrow peaks and in dips. Those at the Fermi level are averaged over about 0.1 eV, so beside a steep edge they take in its tail.", "These states are calculated without spin–orbit coupling, which would split Au 5d."], "caution": "Some of these results are doubtful; see the notes after them.", "structure": {"cell": {"a": 11.865, "c": 5.498}, "sites": [["Au", "3a", 0, 0, 0], ["Au", "3b", 0, 0, 0.5], ["Au", "18f", 0.051, 0.2526, 0.1848], ["Zn", "18f", 0.0501, 0.2316, 0.6908]], "relaxed_in": "r²SCAN", "starting_structure": "a calculated one from the Alexandria database"}, "values": {"filled_shells": {"Au 5d": {"electrons_per_atom": 9.8, "centre_eV": -4.96, "lower_mark_eV": -7.0, "upper_mark_eV": -3.3}, "Zn 3d": {"electrons_per_atom": 10.0, "centre_eV": -7.85, "lower_mark_eV": -8.2, "upper_mark_eV": -6.7}}, "states_at_the_fermi_level_per_eV_per_atom": 0.24, "mean_states_per_eV_per_atom_in_ranges_from_the_fermi_level": {"−1.5 to 0 eV": 0.27, "−0.3 to 0 eV": 0.24, "0 to 0.3 eV": 0.24, "0 to 1.5 eV": 0.21}, "shares_at_the_fermi_level_percent": {"Au 5d": 14, "Zn 3d": 1, "the rest": 85}, "states_at_the_fermi_level_per_eV_per_atom_of_its_element": {"Au 5d": 0.058, "Zn 3d": 0.005}}, "ground_state": {"method": "r²SCAN", "program": "our DFT code", "energy_above_hull_meV_per_atom": 15, "magnetic_order": "none"}, "notes_on_the_results": {"notes": ["Within 1.5 eV of the Fermi level the density of states, per eV and atom and averaged over about 0.1 eV, is highest (0.31) at the lower end of that range. Within 1.5 eV of the Fermi level it is lowest (0.19) at +1.25 eV.", "The rest of the states lies in shells that aren't named, such as most elements' outer s, or in no orbital, as between the atoms. At the Fermi level it is so large that the named shells are a poor description. Most metals' empty p shells aren't projected on, so their neighbours' counts and shares take in part of that weight."]}, "run_times": {"this_property": ["Our DFT code, r²SCAN single point with density of states (14 atoms, 8×8×8 k-mesh, 14×14×14 k-mesh for the density of states): 72 s on 16 vCPUs (AMD EPYC)."]}}